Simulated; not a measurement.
{"material": "amorphous BeO on Si", "family": "amorphous insulators on silicon, germanium and other cubic channels", "design": {"channel": "Si", "host": "Be", "guest": null, "share": 0.2, "nitrogen": 0}, "what": "band alignment of amorphous BeO and Si(001), as the mean of 10 stacks", "method": "A stack is periodic, with two abrupt interfaces on Si(001), and has no native oxide, interlayer, hydrogen or fixed charge. The insulator has just enough extra anions to take the electrons of the faces' cut bonds. The insulator was melted and quenched between the faces by the learned potential PET-MAD, with every mass set to 25 u, under restraints that keep the channel whole, its back bonds free of anions, the anions apart and the film unpolarised. Then r²SCAN relaxed it for up to about eight steps at one k-point, with the channel's inner planes held, and lined up the two sides by the potentials at their atoms. The insulator's edges are medians over 6 cells of the glass alone, which PET-MAD quenched and r²SCAN relaxed. They are from PBE0 with 1/ε∞ of exact exchange, in one snapshot of PET-MAD's zero-point and 300 K vibrations. The channel's edges are HSE06's at r²SCAN's lattice, with the valence edge raised as spin–orbit coupling raises r²SCAN's. The code is our DFT code, but for the channel's lattice and spin–orbit shift and the glass's ε∞, which are VASP's. The optical permittivity is from r²SCAN in VASP.", "check_against_measurements": {"summary": "This method failed its check, against internal photoemission from one group on 12 channels and photoemission from seven groups on silicon. Between channels, a change in the insulator's conduction edge over the channel's valence edge was 0.68 eV off (root mean square), where 0.5 was allowed and predicting no change gives 0.70. A change of insulator was 0.69 eV off for electrons, against 0.64, and 0.87 for holes, against 0.92. Without silica, both were about twice as far off as predicting no change. Against internal photoemission, the conduction edges of insulators other than silica lay 0.5 eV too low on silicon, on average, and 0.5 eV too high on germanium. Barriers for holes were 0.7 eV too high on average, and Al₂O₃'s and HfO₂'s on silicon 0.9 to 2.3 eV too high. Nine of the alloy channels weren't compared, SiGe among them. The channel's gap, which the barrier for electrons subtracts, is unchecked, as are the density, the permittivity and the bonds.", "properties": {}}, "caveats": ["The potential feels no long-range field, and it sets where the ions near the interface end up, and so the interface's dipole. Melting eight pairs again in r²SCAN moved their mean barriers by up to 0.7 eV, and the standard errors leave that out.", "A stack has a gap if r²SCAN gives it over 0.3 eV at its one k-point. The others are averaged in, and the mean is unsound if they are the majority.", "By our own rule, a cell is partly crystallised if its cations' strongest Bragg peak is over half a perfect crystal's. Glassy ones have 0.15 to 0.4 of it, and some lie between.", "The hybrid's gaps of these glasses can miss those of real films by about 2 eV either way. Silica's is 9.9 eV against a measured 8.9 (Afanas'ev and Stesmans, 2000)."], "percent_of_stacks_with_a_gap": 90.0, "channel_gap_ev": 1.117, "values": {"electron_barrier_ev": 2.825, "hole_barrier_ev": 4.393, "insulator_gap_ev": 8.335, "density_g_cm3": 2.383, "optical_permittivity": 2.65}, "standard_errors_of_sampling": {"electron_barrier_ev": 0.172, "hole_barrier_ev": 0.163, "insulator_gap_ev": 0.094, "density_g_cm3": 0.022, "optical_permittivity": 0.014}, "standard_deviation_between_stacks_ev": 0.498, "with_the_glass_edges_from": {"r2scan": {"electron_barrier_ev": 1.992, "hole_barrier_ev": 2.387}, "hse06": {"electron_barrier_ev": 2.269, "hole_barrier_ev": 3.264}, "dielectric_dependent_pbe0_at_rest": {"electron_barrier_ev": 2.996, "hole_barrier_ev": 4.548}}, "partly_crystallised_but_counted_with_the_rest": {"stacks": "0 of 10", "cells_of_the_glass": "0 of 6"}, "definitions": "The barrier for holes is the channel's valence edge less the insulator's, and that for electrons is the insulator's conduction edge less the channel's. By our own rule, the glass's valence edge passes over one filled level for every 20 anions, which in oxides usually puts it 0.2 to 0.7 eV under the highest, and with nitrogen can put it further. Its conduction edge passes over up to as many empty levels that are spread over fewer than ten atoms.", "run_times": ["r²SCAN and HSE06 on the channel's crystal in our DFT code (8 atoms): 26 s on 16 vCPUs (Intel Xeon).", "melt, quench and vibrations of the glass with PET-MAD, 6 runs (152 atoms): 3,662 to 5,825 s each on 4 vCPUs (AMD EPYC).", "r²SCAN relaxation of the glass in our DFT code, 6 runs (152 atoms): 61 to 230 s each on 16 vCPUs (AMD EPYC, Intel Xeon).", "levels of the glass in our DFT code, once with HSE06 and twice with dielectric-dependent PBE0, 6 runs (152 atoms): 126 to 235 s each on 16 vCPUs (AMD EPYC, Intel Xeon).", "melt and quench of the insulator on the channel with PET-MAD, 10 runs (272 atoms): 765 to 1,690 s each on 16 vCPUs (AMD EPYC, Intel Xeon).", "r²SCAN relaxation of the stack in our DFT code, 10 runs (272 atoms): 64 to 218 s each on 16 vCPUs (AMD EPYC)."]}